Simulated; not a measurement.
{"formula": "Ca3Mg4Ag4", "space_group": "Immm", "property": "electric field gradients and quadrupole couplings", "method": {"name": "r²SCAN", "program": "dft", "known_error": "In our tests on 74 crystals, 83 quadrupole couplings of various elements lay typically 10% from the measured ones, and within 25% four times in five, though small ones can be far off."}, "notes": ["The gradients are for atoms at rest. Vzz is the tensor's principal value of largest size. A coupling is the size of eQVzz/h, for the isotope's tabulated quadrupole moment Q (Stone, IAEA, INDC(NDS)-0833, 2021). A site's number counts its element's sites in the structure's order."], "caution": "Some of these results are doubtful; see the notes after them.", "values": {"sites": {"Ca1": {"Vzz_1e21_V_per_m2": 1.03, "asymmetry": 0.16, "isotope": "43Ca", "quadrupole_coupling_size_MHz": 1.02, "highest_NQR_line_MHz": 0.217}, "Ca2": {"Vzz_1e21_V_per_m2": 1.63, "asymmetry": 0.94, "isotope": "43Ca", "quadrupole_coupling_size_MHz": 1.61, "highest_NQR_line_MHz": 0.312}, "Mg": {"Vzz_1e21_V_per_m2": -0.53, "asymmetry": 0.01, "Vzz_axis": "at 52° to its shortest bond (to Ag)", "isotope": "25Mg", "quadrupole_coupling_size_MHz": 2.55, "highest_NQR_line_MHz": 0.764}, "Ag1": {"Vzz_1e21_V_per_m2": 5.1, "asymmetry": 0.03}, "Ag2": {"Vzz_1e21_V_per_m2": 3.16, "asymmetry": 0.75}}}, "structure": {"cell": {"a": 4.391, "b": 8.032, "c": 15.079}, "sites": [["Ca", "2a", 0, 0, 0], ["Ca", "4j", 0.5, 0, 0.3791], ["Mg", "8l", 0, 0.3057, 0.3256], ["Ag", "4h", 0, 0.1802, 0.5], ["Ag", "4i", 0, 0, 0.223]], "relaxed_in": "r²SCAN", "starting_structure": "a calculated one from the Alexandria database"}, "ground_state": {"method": "r²SCAN", "program": "dft", "energy_above_hull_meV_per_atom": 29, "magnetic_order": "none"}, "notes_on_the_results": {"notes": ["Among the atoms of Mg, Vzz lies along 2 different directions.", "At Ca1, Ca2, Ag1 and Ag2, a coarser mesh of k-points may change the gradient by up to a quarter, or by 0.04 × 10²¹ V/m² where it is small.", "Where the asymmetry is near 1, Vzz's sign and axis say little."]}, "run_times": {"this_property": ["r²SCAN single point with electric field gradients, 2 runs (11 atoms): 13 s (384 k-points) and 17 s (960 k-points) on 16 vCPUs (AMD EPYC)."]}}